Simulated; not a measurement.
{"formula": "Ba2MgSnS5", "space_group": "Cmc2_1", "property": "infrared spectrum", "method": {"name": "r²SCAN+rVV10, from the harmonic vibrations at Γ and the Born charges, with the response to a field in r²SCAN", "program": "dft", "known_error": "In our tests of r²SCAN on 200 measured infrared and Raman lines of 41 crystals, half of the frequencies were within 1.6% and nine in ten within 7%, soft ones worst, but no intensity was compared with a measurement."}, "notes": ["By symmetry, the optical modes are 9A2, seen in Raman spectra alone; and 17A1 + 8B1 + 17B2, seen in both Raman and infrared spectra.", "Only a few kinds of bond are examined in naming a mode's motion, so it may also stretch others.", "The lines are at their harmonic, transverse frequencies. Stability away from Γ wasn't calculated. Intensities are areas, averaged over directions and for a mole of the formula as it's written. A relative one has the largest as 100, and is null where symmetry forbids the line. Brackets give the direction of the field that is absorbed. Only the main shares of the kinetic energy are given.", "The values leave out spin–orbit coupling."], "caution": "The crystal's structure or ground state is in some doubt; see the notes after the results.", "structure": {"cell": {"a": 3.997, "b": 18.593, "c": 12.55}, "sites": [["Ba", "4a", 0, 0.1267, 0], ["Ba", "4a", 0, 0.133, 0.3701], ["Mg", "4a", 0, 0.2245, 0.65], ["Sn", "4a", 0, 0.4377, 0.2373], ["S", "4a", 0, 0.0397, 0.6259], ["S", "4a", 0, 0.2941, 0.0266], ["S", "4a", 0, 0.3156, 0.2979], ["S", "4a", 0, 0.3535, 0.6817], ["S", "4a", 0, 0.4984, 0.4029]], "relaxed_in": "r²SCAN+rVV10", "starting_structure": "a calculated one from the Alexandria database"}, "values": {"infrared_active_lines": 42, "strongest_line_cm-1": 246, "its_intensity_km_per_mol": 514, "total_intensity_km_per_mol": 3306, "highest_polar_longitudinal_frequency_cm-1": 385, "lines": [{"frequency_cm-1": 48, "symmetry": "A1 (∥ c)", "relative_intensity": 0, "raman_active": true, "kinetic_energy": "Ba 68%, Sn 18%"}, {"frequency_cm-1": 48, "symmetry": "A2", "relative_intensity": null, "raman_active": true, "kinetic_energy": "S 47%, Sn 31%, Ba 21%"}, {"frequency_cm-1": 51, "symmetry": "A1 (∥ c)", "relative_intensity": 0, "raman_active": true, "kinetic_energy": "Sn 37%, S 32%, Ba 27%"}, {"frequency_cm-1": 56, "symmetry": "B2 (∥ b)", "relative_intensity": 0, "raman_active": true, "kinetic_energy": "Ba 73%, S 18%"}, {"frequency_cm-1": 57, "symmetry": "B1 (∥ a)", "relative_intensity": 7, "raman_active": true, "kinetic_energy": "S 50%, Ba 25%, Sn 21%"}, {"frequency_cm-1": 66, "symmetry": "A2", "relative_intensity": null, "raman_active": true, "kinetic_energy": "Ba 72%, S 16%"}, {"frequency_cm-1": 66, "symmetry": "A2", "relative_intensity": null, "raman_active": true, "kinetic_energy": "Ba 65%, Sn 22%"}, {"frequency_cm-1": 68, "symmetry": "B2 (∥ b)", "relative_intensity": 0, "raman_active": true, "kinetic_energy": "Sn 45%, Ba 33%, S 20%"}, {"frequency_cm-1": 73, "symmetry": "A1 (∥ c)", "relative_intensity": 3, "raman_active": true, "kinetic_energy": "Sn 43%, Ba 32%, S 23%"}, {"frequency_cm-1": 75, "symmetry": "B2 (∥ b)", "relative_intensity": 5, "raman_active": true, "kinetic_energy": "Ba 50%, S 26%, Sn 21%"}, {"frequency_cm-1": 76, "symmetry": "B1 (∥ a)", "relative_intensity": 0, "raman_active": true, "kinetic_energy": "Ba 53%, Sn 28%, S 18%"}, {"frequency_cm-1": 84, "symmetry": "A2", "relative_intensity": null, "raman_active": true, "kinetic_energy": "S 64%, Sn 18%"}, {"frequency_cm-1": 87, "symmetry": "B2 (∥ b)", "relative_intensity": 0, "raman_active": true, "kinetic_energy": "Sn 38%, Ba 37%, S 24%"}, {"frequency_cm-1": 90, "symmetry": "A1 (∥ c)", "relative_intensity": 0, "raman_active": true, "kinetic_energy": "Ba 69%, S 22%"}, {"frequency_cm-1": 91, "symmetry": "B1 (∥ a)", "relative_intensity": 8, "raman_active": true, "kinetic_energy": "Ba 46%, S 44%"}, {"frequency_cm-1": 98, "symmetry": "A1 (∥ c)", "relative_intensity": 3, "raman_active": true, "kinetic_energy": "Ba 68%, S 18%"}, {"frequency_cm-1": 108, "symmetry": "B2 (∥ b)", "relative_intensity": 0, "raman_active": true, "kinetic_energy": "Ba 78%, S 15%"}, {"frequency_cm-1": 117, "symmetry": "A2", "relative_intensity": null, "raman_active": true, "kinetic_energy": "Mg 44%, S 41%"}, {"frequency_cm-1": 117, "symmetry": "B1 (∥ a)", "relative_intensity": 0, "raman_active": true, "kinetic_energy": "Mg 46%, S 40%"}, {"frequency_cm-1": 123, "symmetry": "B2 (∥ b)", "relative_intensity": 11, "raman_active": true, "kinetic_energy": "S 81%"}, {"frequency_cm-1": 123, "symmetry": "A1 (∥ c)", "relative_intensity": 29, "raman_active": true, "kinetic_energy": "S 82%"}, {"frequency_cm-1": 131, "symmetry": "A1 (∥ c)", "relative_intensity": 2, "raman_active": true, "kinetic_energy": "S 69%, Ba 19%"}, {"frequency_cm-1": 137, "symmetry": "B2 (∥ b)", "relative_intensity": 2, "raman_active": true, "kinetic_energy": "S 57%, Mg 24%, Ba 18%"}, {"frequency_cm-1": 149, "symmetry": "A1 (∥ c)", "relative_intensity": 5, "raman_active": true, "kinetic_energy": "S 45%, Ba 34%, Mg 18%"}, {"frequency_cm-1": 150, "symmetry": "B2 (∥ b)", "relative_intensity": 28, "raman_active": true, "kinetic_energy": "S 52%, Ba 39%"}, {"frequency_cm-1": 151, "symmetry": "B1 (∥ a)", "relative_intensity": 24, "raman_active": true, "kinetic_energy": "S 88%"}, {"frequency_cm-1": 152, "symmetry": "A2", "relative_intensity": null, "raman_active": true, "kinetic_energy": "S 89%"}, {"frequency_cm-1": 193, "symmetry": "A1 (∥ c)", "relative_intensity": 5, "raman_active": true, "kinetic_energy": "S 90%"}, {"frequency_cm-1": 193, "symmetry": "B2 (∥ b)", "relative_intensity": 26, "raman_active": true, "kinetic_energy": "S 77%, Mg 18%"}, {"frequency_cm-1": 195, "symmetry": "B1 (∥ a)", "relative_intensity": 51, "raman_active": true, "kinetic_energy": "S 92%"}, {"frequency_cm-1": 195, "symmetry": "A2", "relative_intensity": null, "raman_active": true, "kinetic_energy": "S 91%"}, {"frequency_cm-1": 199, "symmetry": "A1 (∥ c)", "relative_intensity": 17, "raman_active": true, "kinetic_energy": "S 72%, Mg 16%"}, {"frequency_cm-1": 204, "symmetry": "B2 (∥ b)", "relative_intensity": 8, "raman_active": true, "kinetic_energy": "S 80%, Mg 16%"}, {"frequency_cm-1": 221, "symmetry": "B2 (∥ b)", "relative_intensity": 10, "raman_active": true, "kinetic_energy": "S 82%"}, {"frequency_cm-1": 223, "symmetry": "A1 (∥ c)", "relative_intensity": 40, "raman_active": true, "kinetic_energy": "S 52%, Mg 45%", "motion": "stretches Mg–S"}, {"frequency_cm-1": 246, "symmetry": "B1 (∥ a)", "relative_intensity": 100, "raman_active": true, "kinetic_energy": "S 57%, Mg 42%", "motion": "stretches Mg–S"}, {"frequency_cm-1": 247, "symmetry": "A2", "relative_intensity": null, "raman_active": true, "kinetic_energy": "S 57%, Mg 42%", "motion": "stretches Mg–S"}, {"frequency_cm-1": 250, "symmetry": "A1 (∥ c)", "relative_intensity": 33, "raman_active": true, "kinetic_energy": "S 89%"}, {"frequency_cm-1": 264, "symmetry": "B2 (∥ b)", "relative_intensity": 15, "raman_active": true, "kinetic_energy": "S 83%"}, {"frequency_cm-1": 279, "symmetry": "A1 (∥ c)", "relative_intensity": 9, "raman_active": true, "kinetic_energy": "S 82%, Mg 17%", "motion": "stretches Mg–S"}, {"frequency_cm-1": 283, "symmetry": "B2 (∥ b)", "relative_intensity": 12, "raman_active": true, "kinetic_energy": "S 79%, Mg 16%"}, {"frequency_cm-1": 290, "symmetry": "B1 (∥ a)", "relative_intensity": 55, "raman_active": true, "kinetic_energy": "S 83%, Sn 17%", "motion": "stretches Sn–S"}, {"frequency_cm-1": 293, "symmetry": "A2", "relative_intensity": null, "raman_active": true, "kinetic_energy": "S 84%, Sn 16%", "motion": "stretches Sn–S"}, {"frequency_cm-1": 303, "symmetry": "A1 (∥ c)", "relative_intensity": 20, "raman_active": true, "kinetic_energy": "S 83%", "motion": "stretches Sn–S"}, {"frequency_cm-1": 310, "symmetry": "B2 (∥ b)", "relative_intensity": 2, "raman_active": true, "kinetic_energy": "S 83%"}, {"frequency_cm-1": 327, "symmetry": "A1 (∥ c)", "relative_intensity": 4, "raman_active": true, "kinetic_energy": "Mg 60%, S 39%", "motion": "stretches Mg–S"}, {"frequency_cm-1": 335, "symmetry": "B2 (∥ b)", "relative_intensity": 31, "raman_active": true, "kinetic_energy": "Mg 55%, S 44%", "motion": "stretches Mg–S"}, {"frequency_cm-1": 361, "symmetry": "A1 (∥ c)", "relative_intensity": 3, "raman_active": true, "kinetic_energy": "S 78%, Sn 20%", "motion": "stretches Sn–S"}, {"frequency_cm-1": 361, "symmetry": "B2 (∥ b)", "relative_intensity": 42, "raman_active": true, "kinetic_energy": "S 76%, Sn 18%", "motion": "stretches Sn–S"}, {"frequency_cm-1": 367, "symmetry": "A1 (∥ c)", "relative_intensity": 32, "raman_active": true, "kinetic_energy": "S 81%, Sn 18%", "motion": "stretches Sn–S"}, {"frequency_cm-1": 385, "symmetry": "B2 (∥ b)", "relative_intensity": 0, "raman_active": true, "kinetic_energy": "S 77%, Sn 21%", "motion": "stretches Sn–S"}]}, "ground_state": {"method": "r²SCAN+rVV10", "program": "dft", "energy_above_hull_meV_per_atom": 72, "magnetic_order": "none"}, "notes_on_the_results": {"notes": ["The Born charges, as means over directions and each element's atoms, are 2.68 for Ba, 2.13 for Mg, 3.18 for Sn and −2.13 for S. A line's dipole needn't follow from the mean Born charges, since their principal values run from −2.95 to −1.19 for S.", "The remaining notes are on the crystal's structure and ground state.", "At its size, the gap in r²SCAN+rVV10 is typically 20 to 40% too narrow, by our tests, and can be under half the real one."]}, "run_times": {"this_property": ["r²SCAN+rVV10 finite-difference Γ-point phonons with their ground state (18 atoms, 80 k-points): 10 min on 16 vCPUs (Intel Xeon).", "r²SCAN DFPT permittivity and Born charges with their ground state (18 atoms, 80 k-points, 270-point k-mesh for the density and further k-points of its own for the field's response): 2.6 min on 16 vCPUs (AMD EPYC).", "Together these used 3.4 vCPU-hours."]}}